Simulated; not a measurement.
{"formula": "Sc5NbN6", "space_group": "C2/m", "property": "plasma frequency and Fermi velocity", "method": {"name": "r²SCAN", "program": "The DFT code and BoltzTraP2 26.3.1", "known_error": "In our tests on 28 metals, its plasma frequencies missed the measured ones by 13% in the median and were mostly too high, most of all in the magnets Fe and FeSn, at 1.7 and 2.6 times the measured."}, "notes": ["BoltzTraP2 interpolated the bands from 476 irreducible k-points. The sums over the Fermi surface are at 300 K, without spin–orbit coupling. The plasma frequency is Drude's, unscreened. All electrons are taken to have one mean free path λ, which isn't calculated. Correlations that make electrons heavier are left out."], "structure": {"cell": {"a": 5.471, "b": 9.471, "c": 5.47, "beta": 109.46}, "sites": [["Sc", "2a", 0, 0, 0], ["Sc", "4g", 0, 0.3324, 0], ["Sc", "4h", 0, 0.1667, 0.5], ["Nb", "2d", 0, 0.5, 0.5], ["N", "4i", 0.256, 0, 0.7459], ["N", "8j", 0.2451, 0.3368, 0.7452]], "relaxed_in": "r²SCAN", "starting_structure": "a calculated one from the Alexandria database"}, "values": {"plasma_frequency_eV": 4.73, "rms_fermi_velocity_1e5_m_per_s": 6.55, "resistivity_times_mean_free_path_1e-16_ohm_m2": 14.8, "lowest_plasma_frequency_eV": 4.58, "highest_plasma_frequency_eV": 4.85, "resistivity_times_mean_free_path_along_best_axis_1e-16_ohm_m2": 14.1, "resistivity_times_mean_free_path_along_worst_axis_1e-16_ohm_m2": 16.4}, "ground_state": {"method": "r²SCAN", "program": "dft", "energy_above_hull_meV_per_atom": 23, "magnetic_order": "none"}, "notes_on_the_results": {"notes": ["The plasma frequency is 4.85 eV at 8° from [10−1], 4.78 along b and 4.58 at 8° from [101], with a root mean square of 4.73. On their own k-mesh, these sums have 0.22 states per eV and atom at the Fermi level.", "The resistivity times λ is 14.1 × 10⁻¹⁶ Ω m² along b, 14.2 at 15° from [10−1] and 16.4 at 15° from [101], with a harmonic mean of 14.8."]}, "run_times": {"this_property": ["r²SCAN single point with band energies, 3 runs (12 atoms, 7×7×7 k-mesh): from 9 s (bands at 476 k-points) to 17 s (bands at 320 k-points) on 16 vCPUs (AMD EPYC), summing to 37 s.", "BoltzTraP2, band interpolation and Boltzmann transport, 2 runs (12 atoms, 3 bands): 6 s (165 irreducible k-points) and 7 s (476 irreducible k-points) on 4 vCPUs (AMD EPYC).", "Together these used 11 vCPU-minutes."]}}